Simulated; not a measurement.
{"formula": "RaH2", "space_group": "P6_3/mmc", "property": "relaxed structure and formation energy", "method": {"name": "r²SCAN", "program": "dft", "known_error": "On compounds other than oxides and halides in our tests, it missed measured formation enthalpies by 0.06 eV per atom and volumes by 1.6% on average."}, "notes": ["A learned potential took the relaxation's first steps, and DFT finished it. No distortion of lower symmetry was looked for, except any that an order of spins or orbitals brings, so the crystal may be unstable against one.", "The values with spin–orbit coupling rest on a further run, with no atom moved. All the others leave it out.", "The hull is built from a list of measured and predicted phases of these elements, in the same method. Most of those were relaxed by a learned potential and then loosely by DFT, which in a few left the potential's cell as it was.", "The formation energy leaves out zero-point energy, which matters with so much hydrogen.", "A label such as H1 counts that element's sites, in the structure's order.", "The formation energy is relative to bcc Ra and H₂ molecules.", "Nearly all the compounds of Ra from which the hull is built are copies of like elements' compounds, so a missing competing phase is likelier than usual.", "Radium has no stable isotope, so this crystal is radioactive.", "The gap in r²SCAN is typically 20 to 30% too narrow, by our tests."], "values": {"formation_energy_eV_per_atom": -0.515, "energy_above_hull_meV_per_atom": 21, "cohesive_energy_eV_per_atom": 2.56, "band_gap_eV": 2.45, "gap_is_direct": false, "least_direct_gap_eV": 3.41, "density_g_per_cm3": 6.66, "volume_Å3_per_atom": 18.96, "magnetic_order": "none", "formation_energy_with_spin_orbit_eV_per_atom": -0.517, "band_gap_with_spin_orbit_eV": 2.45, "least_direct_gap_with_spin_orbit_eV": 3.15, "dimensions_of_bonding": 3, "is_polar": false, "nearest_neighbours_Å": {"Ra–H": 2.66}, "neighbours": {"Ra": "11 H (3 at 2.66, 6 at 3.08 and 2 at 3.10 Å)", "H1": "6 Ra at 3.08 Å", "H2": "5 Ra (3 at 2.66 and 2 at 3.10 Å)"}, "lowest_mixture_of_other_formulas": [{"formula": "Ra2H3", "space_group": "P-4m2", "share_of_atoms": 0.833, "formation_energy_eV_per_atom": -0.394, "structure_is_by_analogy": true}, {"formula": "H2", "share_of_atoms": 0.167}], "energy_above_that_mixture_meV_per_atom": -187}, "structure": {"cell": {"a": 4.604, "c": 6.198}, "sites": [["Ra", "2c", "1/3", "2/3", 0.25], ["H", "2a", 0, 0, 0], ["H", "2d", "1/3", "2/3", 0.75]], "relaxed_in": "r²SCAN", "before_relaxation": {"source": "a guess, made by putting other elements into another crystal's structure, with its cell estimated from like compounds, by learned potentials and a fit to DFT's volumes", "space_group": "P6_3/mmc", "cell": {"a": 4.607, "c": 6.184}, "sites": [["Ra", "2c", "1/3", "2/3", 0.25], ["H", "2a", 0, 0, 0], ["H", "2d", "1/3", "2/3", 0.75]]}}, "notes_on_the_results": {"notes": ["Through its 11 H, Ra shares faces with 12 Ra, and corners with 8 Ra.", "The crystal lies 21 meV per atom above another structure of this formula, one built by analogy with a form of BaH₂, in space group Pnma. That structure has a formation energy of −0.536 eV per atom and 20.6 Å³ per atom, and is listed with 12 atoms in its primitive cell. On its own mesh of k-points, that structure's gap is 3.3 eV in r²SCAN.", "The relaxed crystal is itself among the listed phases, one built by analogy with a form of SrH₂.", "No moments survive from a start with parallel spins.", "The band gap is indirect, from Γ to H. The least direct gap lies at H."]}, "run_times": {"relaxation_and_ground_state": ["The learned potential PET-MAD, first guess at the structure, which DFT may not use (6 atoms): 11 s on 4 vCPUs (Intel Xeon).", "r²SCAN single point, 2 runs (6 atoms, 100 k-points): 4 s and 16 s (spin-polarised) on 4 vCPUs (Intel Xeon).", "r²SCAN relaxation, 2 runs (6 atoms): 16 s (384 k-points, 3 steps) and 19 s (100 k-points, 8 steps) on 4 vCPUs (Intel Xeon).", "r²SCAN single point with band energies, 2 runs (6 atoms, 100 k-points): 5 s (bands at 13 k-points) and 11 s (bands at 69 k-points) on 4 vCPUs (Intel Xeon).", "r²SCAN+SOC single point with band energies (6 atoms, 100 k-points, bands at 9 k-points): 20 s on 4 vCPUs (Intel Xeon).", "Together these used 6.8 vCPU-minutes."]}}